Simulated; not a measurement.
{"formula": "Au2GaTa2Se4", "space_group": "P3m1", "property": "orbital make-up of the electronic states", "method": {"name": "r²SCAN+rVV10, with Löwdin's projections of the states", "program": "our DFT code", "known_error": "In our tests on 61 crystals, our DFT code and VASP agreed within 0.05 eV on a centre and 1 point on a share nine times in ten, but another choice of orbitals often changes a share by 10 to 60% of itself, and typically moves a centre by 0.1 eV, or by 0.3 for an early metal's d and 0.7 for a metal's p."}, "notes": ["Our DFT code projects the states on free atoms' orbitals, made orthogonal by Löwdin's method, and our own script averages over energy, so counts and shares are approximate.", "A shell's centre is the mean energy of the middle 80% of its filled states, over all its element's atoms, and its marks are the means around their 10% and 90% points. Its count includes its share of the bonds, so a formally empty shell has one too.", "Energies are from the Fermi level, and states are counted down to −12 eV, or −17 for Ga 4s, Ga 4p, Ta 5d and Se 4p. A shell may have gaps between its marks, so its centre is a mean and needn't be a level. Weight in a distant band can pull a mark far out, and the centre too.", "Densities of states are of both spins, and are converged to about 5%, except beside narrow peaks and in dips. Those at the Fermi level are averaged over about 0.1 eV, so beside a steep edge they take in its tail.", "The rest of the states lies in shells that aren't named, such as most elements' outer s, or in no orbital, as between the atoms. Most metals' empty p shells aren't projected on, so their neighbours' counts and shares take in part of that weight.", "These states are calculated without spin–orbit coupling, which would split Au 5d, Se 4p and Ta 5d.", "The remaining notes are on the crystal's structure and ground state.", "The magnetic orders were compared without spin–orbit coupling, which is strong on Ta, and can change which is lowest."], "caution": "The crystal's structure or ground state is in some doubt; see the notes after the results.", "values": {"filled_shells": {"Au 5d": {"electrons_per_atom": 9.6, "centre_eV": -4.43, "lower_mark_eV": -5.7, "upper_mark_eV": -3.1}, "Ga 4s": {"electrons_per_atom": 1.3, "centre_eV": -6.73, "lower_mark_eV": -9.6, "upper_mark_eV": -0.9}, "Ga 4p": {"electrons_per_atom": 2.2, "centre_eV": -4.31, "lower_mark_eV": null, "upper_mark_eV": -0.7}, "Ta 5d": {"electrons_per_atom": 3.9, "centre_eV": null, "lower_mark_eV": null, "upper_mark_eV": -0.3}, "Se 4p": {"electrons_per_atom": 4.4, "centre_eV": -3.43, "lower_mark_eV": -5.8, "upper_mark_eV": -1.4}}, "states_at_the_fermi_level_per_eV_per_atom": 0.42, "mean_states_per_eV_per_atom_in_ranges_from_the_fermi_level": {"−1.5 to 0 eV": 0.41, "−0.3 to 0 eV": 0.48, "0 to 0.3 eV": 0.41, "0 to 1.5 eV": 0.22}, "shares_at_the_fermi_level_percent": {"Ta 5d": 56, "Se 4p": 15, "Ga 4p": 9, "Au 5d": 5, "Ga 4s": 3, "the rest": 12}, "states_at_the_fermi_level_per_eV_per_atom_of_its_element": {"Au 5d": 0.092, "Ga 4s": 0.12, "Ga 4p": 0.33, "Ta 5d": 1.06, "Se 4p": 0.15}}, "structure": {"cell": {"a": 3.419, "c": 18.513}, "sites": [["Au", "1a", 0, 0, 0], ["Au", "1a", 0, 0, 0.1812], ["Ga", "1b", "1/3", "2/3", 0.0899], ["Ta", "1a", 0, 0, 0.7612], ["Ta", "1b", "1/3", "2/3", 0.4122], ["Se", "1a", 0, 0, 0.3223], ["Se", "1a", 0, 0, 0.5016], ["Se", "1b", "1/3", "2/3", 0.671], ["Se", "1b", "1/3", "2/3", 0.8524]], "relaxed_in": "r²SCAN+rVV10", "starting_structure": "a calculated one from the Alexandria database"}, "ground_state": {"method": "r²SCAN+rVV10", "program": "our DFT code", "energy_above_hull_meV_per_atom": 99, "magnetic_order": "antiferromagnetic", "kind_of_order_is_decided_in_this_method": false}, "notes_on_the_results": {"notes": ["Part of Ta 5d lies far down, among the s bands, which pull its lower mark down to −8.8 eV, and can pull its centre too, which comes out at −2.95 eV, so neither is given as a value.", "Part of Ga 4p lies far down, among the s bands, which pull its lower mark down to −7.7 eV, so that isn't given as a value.", "Within 1.5 eV of the Fermi level the density of states, per eV and atom and averaged over about 0.1 eV, is highest (0.50) at the lower end of that range. Within 1.5 eV of the Fermi level it is lowest (0.12) at +1.10 eV.", "The remaining notes are on the crystal's structure and ground state.", "The magnetic order is undecided, since the lowest states are too close to rank with confidence. DFT often gives a metal weak moments that the real one lacks, so this one's may not be real.", "Spin–orbit coupling takes the ground state's largest spin moment from 0.34 to 0.23 μB."]}, "run_times": {"this_property": ["Our DFT code, r²SCAN+rVV10 single point with density of states, with its SCF unconverged, 2 runs (18 atoms, 1,452-point k-mesh for the density of states, spin-polarised): 5.8 min (432 k-points) and 34 min (972 k-points) on 16 vCPUs.", "Our DFT code, r²SCAN+rVV10 single point with density of states, 2 runs (18 atoms, 1,452-point k-mesh for the density of states, spin-polarised): 19 min (432 k-points) and 28 min (972 k-points) on 32 vCPUs (Intel Xeon).", "Together these used 36 vCPU-hours."]}}